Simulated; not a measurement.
{"formula": "RbKZnH4", "space_group": "Cmcm", "property": "band gap", "method": {"name": "HSE06, without phonons or spin–orbit coupling, but for the values that name the coupling", "program": "dft", "known_error": "In our tests on crystals other than halides to which it gave 4 to 6 eV, HSE06 missed 14 measured band gaps by 0.4 eV on average, nearly always too narrow, and 28 edges of absorption by as much, either way."}, "notes": ["Coordinates of k are in the reciprocal axes of the conventional cell."], "structure": {"cell": {"a": 5.899, "b": 10.38, "c": 8.348}, "sites": [["Rb", "4c", 0, 0.3104, 0.25], ["K", "4a", 0, 0, 0], ["Zn", "4c", 0, 0.6524, 0.25], ["H", "8f", 0, 0.2542, 0.5918], ["H", "8g", 0.2279, 0.5601, 0.25]], "relaxed_in": "r²SCAN", "starting_structure": "a calculated one from the Alexandria database"}, "values": {"band_gap_eV": 4.3, "gap_type": "indirect", "valence_top_at": "Γ", "conduction_bottom_at": "zone-boundary point k = (0, 1, 0)", "least_direct_gap_eV": 4.49, "least_direct_gap_at": "zone-boundary point k = (0, 1, 0)", "band_gap_with_spin_orbit_eV": 4.3}, "ground_state": {"method": "r²SCAN", "program": "dft", "energy_above_hull_meV_per_atom": 28, "band_gap_eV": 3.68, "magnetic_order": "none"}, "notes_on_the_results": {"notes": ["Spin–orbit coupling doesn't change the gap in r²SCAN on this structure, and so is taken not to change HSE06's."]}, "run_times": {"this_property": ["HSE06 single point (14 atoms, 32 k-points): 9 s on 16 vCPUs (Intel Xeon).", "r²SCAN+SOC single point with band energies (14 atoms, 48 k-points, with a search for the band edges over many further k-points): 10 s on 16 vCPUs (Intel Xeon).", "Together these used 5.1 vCPU-minutes.", "Of these, the runs added for a study of the band edges with spin–orbit coupling (methods run: r²SCAN+SOC) used 2.7 vCPU-minutes.", "A calculation may also rest on runs that weren't added for it."]}}